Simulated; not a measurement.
{"formula": "ZrVMn", "space_group": "Imma", "property": "relaxed structure and formation energy", "method": {"name": "r²SCAN", "program": "dft", "known_error": "On magnetic metals in our tests, it missed measured formation enthalpies by 0.08 eV per atom and volumes by 2% on average. Its competing phases and elements may have used any of our builds. Put on one zero, their energies agreed within 0.13 meV per atom in nine of ten, but about one magnetic run in fifty ended in another state."}, "notes": ["A learned potential took the relaxation's first steps, and DFT finished it. No distortion of lower symmetry was looked for, except any that an order of spins or orbitals brings, so the crystal may be unstable against one.", "The hull is built from a list of measured and predicted phases of these elements, in the same method. Most of those were relaxed by a learned potential and then loosely by DFT, which in a few left the potential's cell as it was.", "In our tests the cohesive energies of 22 transition metals missed by 0.4 eV per atom on average, and a compound carries its elements' errors in proportion.", "The states at the Fermi level are averaged over about 0.1 eV.", "The formation energy is relative to ω-Zr (lower in r²SCAN than its usual form), bcc V and antiferromagnetic δ-Mn (lower in r²SCAN than its usual form).", "r²SCAN can give a metal moments that are too large, or that the real one lacks, and can choose the wrong order.", "r²SCAN's large moments on V made several metals' volumes over 5% too large in our tests."], "caution": "Some of these results are doubtful; see the notes after them.", "values": {"formation_energy_eV_per_atom": -0.156, "energy_above_hull_meV_per_atom": 0, "cohesive_energy_eV_per_atom": 4.69, "band_gap_eV": 0.0, "states_at_fermi_level_per_eV_per_atom": 0.49, "unenhanced_sommerfeld_coefficient_mJ_per_K2_per_mol_of_atoms": 1.16, "density_g_per_cm3": 6.57, "volume_Å3_per_atom": 16.6, "magnetic_order": "ferrimagnetic", "kind_of_order_is_decided_in_this_method": true, "net_moment_μB_per_formula_unit": 0.28, "dimensions_of_bonding": 3, "is_polar": false, "nearest_neighbours_Å": {"V–V": 2.58, "V–Mn": 2.59, "Zr–V": 3.01}, "neighbours": {"Zr": "6 V (2 at 3.01 and 4 at 3.10 Å), 6 Mn (2 at 3.01 and 4 at 3.05 Å) and 4 Zr (2 at 3.14 and 2 at 3.24 Å)", "V": "2 V at 2.58 Å, 4 Mn at 2.59 Å and 6 Zr (2 at 3.01 and 4 at 3.10 Å) [icosahedron]", "Mn": "4 V at 2.59 Å, 2 Mn at 2.67 Å and 6 Zr (2 at 3.01 and 4 at 3.05 Å) [icosahedron]"}, "lowest_mixture_of_other_formulas": [{"formula": "VMn", "space_group": "Pm-3m", "share_of_atoms": 0.667, "formation_energy_eV_per_atom": -0.224, "structure_is_from": "the Materials Project"}, {"formula": "Zr", "share_of_atoms": 0.333}], "energy_above_that_mixture_meV_per_atom": -7}, "structure": {"cell": {"a": 5.347, "b": 5.166, "c": 7.209}, "sites": [["Zr", "4e", 0, 0.25, 0.6235], ["V", "4a", 0, 0, 0], ["Mn", "4c", 0.25, 0.25, 0.25]], "relaxed_in": "r²SCAN", "before_relaxation": {"source": "a calculated one from the Open Quantum Materials Database", "space_group": "Imma", "cell": {"a": 5.043, "b": 5.156, "c": 7.052}, "sites": [["Zr", "4e", 0, 0.25, 0.6216], ["V", "4a", 0, 0, 0], ["Mn", "4c", 0.25, 0.25, 0.25]]}}, "notes_on_the_results": {"notes": ["Learned potentials relaxed some other structures of this formula and put them higher, and DFT didn't calculate them, so one may still be lower. The nearest is in space group Amm2, and is estimated to lie about 35 meV per atom higher.", "The relaxed crystal is itself among the listed phases, one from OQMD."]}, "run_times": {"relaxation_and_ground_state": ["The learned potential PET-OMat, first guess at the structure, which DFT may not use (6 atoms): 9 s on 4 vCPUs (AMD EPYC).", "r²SCAN single point (6 atoms, 5×5×5 k-mesh, spin-polarised): 20 s on 4 vCPUs (AMD EPYC).", "r²SCAN relaxation, 3 runs (spin-polarised): from 10 s (6 atoms, 7×7×7 k-mesh, 4 steps) to 39 s (12 atoms, 200 k-points, 8 steps) on 16 vCPUs (AMD EPYC), summing to 61 s.", "r²SCAN single point, 11 runs (light settings): from 8 s (6 atoms, 7×7×7 k-mesh) to 50 s (12 atoms, 192 k-points, spin-polarised) on 4 vCPUs (AMD EPYC), summing to 4.7 min.", "r²SCAN single point, 5 runs (spin-polarised): from 11 s (6 atoms, 10×10×10 k-mesh) to 46 s (12 atoms, 480 k-points) on 16 vCPUs (AMD EPYC), summing to 1.8 min.", "r²SCAN single point with band energies (6 atoms, 10×10×10 k-mesh, bands at 348 k-points, spin-polarised): 16 s on 16 vCPUs (AMD EPYC).", "Together these used 70 vCPU-minutes."]}}